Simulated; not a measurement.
{"formula": "Y2Pd5Cu2Zn", "space_group": "P4/mbm", "property": "Bader charges", "method": {"name": "r²SCAN, with Bader's analysis of the density", "program": "our DFT code", "known_error": "In our tests on over 100 crystals, our DFT code's and VASP's mean charges of an element differed by 0.01 e in the median, and by about 0.3 e at most, in perchlorates, where our DFT code's match a calculation with all the electrons."}, "notes": ["A Bader charge is not an oxidation state: in a salt it's usually smaller, and in an alloy it also counts how the atoms share the space.", "Our own script averages the atoms' charges, and gives any maximum of the density on a bond between two like atoms of a non-metal or metalloid to those atoms.", "Electrons between the atoms, as in an electride, count as an atom's unless the density has a maximum there."], "structure": {"cell": {"a": 9.315, "c": 3.81}, "sites": [["Y", "4g", 0.1755, 0.6755, 0], ["Pd", "2c", 0, 0.5, 0.5], ["Pd", "8j", 0.0682, 0.2015, 0.5], ["Cu", "4g", 0.3773, 0.8773, 0], ["Zn", "2a", 0, 0, 0]], "relaxed_in": "r²SCAN", "starting_structure": "a calculated one from the Alexandria database"}, "values": {"mean_charges_e": {"Y": 1.77, "Pd": -0.69, "Cu": -0.18, "Zn": 0.26}, "mean_basin_volumes_Å3": {"Y": 14.4, "Pd": 19.4, "Cu": 12.5, "Zn": 14.3}}, "ground_state": {"method": "r²SCAN", "program": "our DFT code", "energy_above_hull_meV_per_atom": 51, "magnetic_order": "none"}, "run_times": {"this_property": ["Our DFT code, r²SCAN single point with Bader charges (20 atoms, 256 k-points): 41 s on 16 vCPUs (Intel Xeon)."]}}